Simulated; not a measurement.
{"formula": "Zn3TeS2", "space_group": "Cc", "property": "shifts of the vibrations at Γ with pressure", "method": {"name": "harmonic modes at Γ, from force constants by perturbation theory in r²SCAN, in cells with 2% less and more volume, with the shape and atoms relaxed", "program": "The DFT code, with our own scripts for the modes and their slopes", "known_error": "In our tests on 14 insulators without moments, half of 62 measured slopes, all under 10 cm⁻¹ per GPa, were met within 0.4, and nine in ten within 1.1."}, "notes": ["A Grüneisen parameter is −d ln ν/d ln V, and a slope is that times the frequency over the bulk modulus, both at zero pressure and 0 K.", "In our tests, two codes' Grüneisen parameters differed by up to 0.15 for lines above 170 cm⁻¹, and mostly by up to 0.4 for those from 90 to 150, and none under 90 was compared. For a line near 90 cm⁻¹ that pressure softens fast, they were −5.9 and −4.4.", "Polar modes are taken at their transverse frequencies.", "The cell's angles change too, so the axes' changes needn't add up to the volume's.", "The values leave out spin–orbit coupling.", "The remaining notes are on the crystal's structure and ground state.", "The gap in r²SCAN is typically 20 to 30% too narrow, by our tests."], "values": {"highest_mode_slope_cm-1_per_GPa": 7.7, "highest_mode_gruneisen_parameter": 1.63, "least_gruneisen_parameter_of_modes_from_50_cm-1": -1.0, "modes": [{"frequency_cm-1": 58, "symmetry": "A″", "allowed_in": "Raman and infrared", "gruneisen_parameter": -1.0, "slope_cm-1_per_GPa": -0.9, "kinetic_energy_and_motion": "Zn 51%, Te 40%"}, {"frequency_cm-1": 278, "symmetry": "A″", "allowed_in": "Raman and infrared", "gruneisen_parameter": 1.82, "slope_cm-1_per_GPa": 7.6, "kinetic_energy_and_motion": "S 85%; stretches Zn–S"}, {"frequency_cm-1": 280, "symmetry": "A′", "allowed_in": "Raman and infrared", "gruneisen_parameter": 1.69, "slope_cm-1_per_GPa": 7.2, "kinetic_energy_and_motion": "S 87%; stretches Zn–S"}, {"frequency_cm-1": 284, "symmetry": "A′", "allowed_in": "Raman and infrared", "gruneisen_parameter": 1.51, "slope_cm-1_per_GPa": 6.5, "kinetic_energy_and_motion": "S 86%; stretches Zn–S"}, {"frequency_cm-1": 288, "symmetry": "A″", "allowed_in": "Raman and infrared", "gruneisen_parameter": 1.78, "slope_cm-1_per_GPa": 7.8, "kinetic_energy_and_motion": "S 81%, Zn 19%; stretches Zn–S"}, {"frequency_cm-1": 296, "symmetry": "A″", "allowed_in": "Raman and infrared", "gruneisen_parameter": 1.54, "slope_cm-1_per_GPa": 6.9, "kinetic_energy_and_motion": "S 94%; stretches Zn–S"}, {"frequency_cm-1": 303, "symmetry": "A′", "allowed_in": "Raman and infrared", "gruneisen_parameter": 1.61, "slope_cm-1_per_GPa": 7.4, "kinetic_energy_and_motion": "S 89%; stretches Zn–S"}, {"frequency_cm-1": 304, "symmetry": "A″", "allowed_in": "Raman and infrared", "gruneisen_parameter": 1.58, "slope_cm-1_per_GPa": 7.2, "kinetic_energy_and_motion": "S 92%; stretches Zn–S"}, {"frequency_cm-1": 312, "symmetry": "A′", "allowed_in": "Raman and infrared", "gruneisen_parameter": 1.6, "slope_cm-1_per_GPa": 7.5, "kinetic_energy_and_motion": "S 84%, Zn 15%; stretches Zn–S"}, {"frequency_cm-1": 314, "symmetry": "A″", "allowed_in": "Raman and infrared", "gruneisen_parameter": 1.63, "slope_cm-1_per_GPa": 7.7, "kinetic_energy_and_motion": "S 87%; stretches Zn–S"}], "other_modes_as_cm-1_and_gruneisen_parameter": [[59, -1.0], [72, -0.6], [77, -0.3], [85, -0.1], [86, 0.1], [100, 0.3], [103, 0.3], [104, 0.3], [109, 0.4], [165, 1.3], [165, 1.3], [169, 1.0], [176, 1.36], [178, 1.3], [180, 1.59], [182, 1.47], [186, 1.39], [190, 1.45], [191, 1.38], [198, 1.35], [259, 2.17], [268, 1.71], [271, 2.14]], "bulk_modulus_GPa": 66, "percent_change_of_axes_for_1_percent_of_volume": {"a": 0.33, "b": 0.33, "c": 0.33}}, "structure": {"cell": {"a": 6.892, "b": 11.945, "c": 6.883, "beta": 109.36}, "sites": [["Zn", "4a", 0, 0.0814, 0], ["Zn", "4a", 0.0364, 0.2355, 0.5023], ["Zn", "4a", 0.0449, 0.3993, 0.0326], ["Te", "4a", 0.4021, 0.0859, 0.1348], ["S", "4a", 0.4005, 0.2568, 0.6368], ["S", "4a", 0.4022, 0.4171, 0.1359]], "relaxed_in": "r²SCAN", "starting_structure": "a calculated one from the Alexandria database"}, "ground_state": {"method": "r²SCAN", "program": "dft", "energy_above_hull_meV_per_atom": 42, "magnetic_order": "none"}, "notes_on_the_results": {"notes": ["A separate calculation of its harmonic spectrum, by frozen waves, found no imaginary mode at its own wavevectors."]}, "run_times": {"this_property": ["r²SCAN relaxation in a fixed cell, 7 runs (12 atoms, 160 k-points): from 15 s (1 step) to 76 s (4 steps) on 16 vCPUs, summing to 5.1 min.", "r²SCAN DFPT Γ-point phonons with their ground state, 3 runs (12 atoms, 4×4×4 k-mesh): 5.2 to 6.5 min each on 16 vCPUs (AMD EPYC), summing to 18 min.", "Together these used 6.2 vCPU-hours."]}}